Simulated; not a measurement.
{"formula": "CaMg2MnSe4", "space_group": "I4/mmm", "property": "phonon spectrum", "method": {"name": "harmonic phonons by finite displacements in r²SCAN", "program": "The DFT code for the forces and phonopy 4.13 for the dynamical matrices, with our own scripts for the force constants, their interpolation and the sums", "known_error": "In our tests of r²SCAN on magnetic insulators, mostly with a U, the highest optical frequency at Γ, without any longitudinal shift, was typically 1% from the measured one and at worst 35% (17 crystals), and the entropy, which lacks the spins' part, up to 22% too low (4). Those tests had phonopy's usual interpolation, and not this one, which hasn't been tested against measurement. It's least sure for the softest sound waves, which it can make too stiff or too soft, and so for the displacements, above all in layers, chains or molecules."}, "notes": ["The force constants are from frozen waves at 5 distinct wavevectors, on a superlattice that is at least 11 Å across.", "Its magnetic state has less symmetry than its space group, as has any distortion that comes with it, which can split modes, and where it makes two kinds of one named point, the softer is listed.", "The LO–TO splitting is from Born charges and ε∞ found by perturbation theory with PBEsol+U, on the crystal as relaxed in PBEsol+U, with a U of 3.9 eV on Mn, so the longitudinal modes and the highest frequency are less sure than the rest.", "The optical frequencies at Γ are without the shift of the longitudinal modes.", "The sums over the modes are given whether or not the crystal survives to each temperature, and leave out anharmonicity, thermal expansion and the spins' part.", "An instability between the calculated wavevectors could be missed, as could a weak one to a uniform strain.", "The Debye temperature is that of a Debye spectrum with the same mean frequency, and can lie far from the usual one, which rests on the sound waves.", "Wavevectors q are in the reciprocal axes of the conventional cell.", "The remaining notes are on the crystal's structure and ground state.", "r²SCAN can choose the wrong magnetic order, or give one to a crystal that really has none."], "caution": "The crystal's structure or ground state is in some doubt; see the notes after the results.", "structure": {"cell": {"a": 5.63, "c": 11.053}, "sites": [["Ca", "2a", 0, 0, 0], ["Mg", "4d", 0, 0.5, 0.25], ["Mn", "2b", 0, 0, 0.5], ["Se", "4c", 0, 0.5, 0], ["Se", "4e", 0, 0, 0.2623]], "relaxed_in": "r²SCAN", "starting_structure": "a calculated one from the Alexandria database"}, "values": {"has_imaginary_modes": false, "highest_frequency_cm-1": 287, "optical_frequencies_at_gamma_cm-1": [67, 68, 92, 92, 108, 108, 119, 119, 120, 127, 140, 140, 152, 152, 162, 174, 184, 202, 218, 260, 260], "highest_longitudinal_frequency_at_gamma_cm-1": 287, "frequencies_at_zone_boundary_cm-1": {"q = (0, 0, 1)": [57, 57, 75, 75, 75, 75, 78, 85, 91, 92, 124, 124, 133, 137, 137, 154, 154, 157, 176, 208, 211, 242, 260, 260], "q = (1/2, 0, 1/2)": [69, 76, 82, 82, 88, 98, 108, 110, 117, 118, 125, 134, 134, 145, 148, 179, 180, 183, 189, 202, 224, 236, 258, 260], "q = (1/2, 1/2, 0)": [77, 78, 78, 81, 90, 106, 108, 112, 115, 141, 147, 149, 154, 161, 167, 169, 179, 187, 192, 212, 238, 246, 279, 284]}, "dispersion_cm-1": {"(ζ, 0, 0)": {"ζ = 0": [0, 0, 0, 67, 73, 92, 93, 108, 119, 119, 119, 123, 127, 140, 152, 152, 162, 174, 184, 202, 209, 218, 260, 287], "ζ = 1/4*": [40, 40, 66, 73, 95, 100, 103, 108, 117, 117, 119, 129, 141, 142, 150, 152, 165, 179, 202, 204, 216, 217, 260, 275], "ζ = 1/2*": [64, 67, 78, 83, 94, 101, 105, 106, 111, 118, 124, 145, 146, 149, 149, 162, 178, 182, 194, 214, 219, 233, 256, 261], "ζ = 3/4*": [65, 75, 77, 80, 82, 87, 92, 95, 99, 117, 124, 133, 142, 143, 144, 151, 160, 171, 179, 212, 220, 226, 261, 266], "ζ = 1": [57, 57, 75, 75, 75, 75, 78, 85, 91, 92, 124, 124, 133, 137, 137, 154, 154, 157, 176, 208, 211, 242, 260, 260]}, "(ζ, ζ, 0)": {"ζ = 0": [0, 0, 0, 67, 73, 92, 93, 108, 119, 119, 119, 123, 127, 140, 152, 152, 162, 174, 184, 202, 209, 218, 260, 287], "ζ = 1/8*": [29, 31, 51, 74, 88, 101, 105, 107, 109, 119, 120, 124, 136, 138, 152, 152, 164, 177, 196, 205, 211, 217, 259, 283], "ζ = 1/4*": [55, 56, 87, 88, 96, 100, 109, 111, 118, 124, 125, 136, 137, 142, 152, 155, 169, 180, 209, 214, 217, 232, 261, 273], "ζ = 3/8*": [69, 78, 83, 90, 91, 100, 104, 113, 119, 137, 138, 146, 152, 154, 160, 162, 180, 181, 200, 213, 229, 258, 269, 272], "ζ = 1/2": [77, 78, 78, 81, 90, 106, 108, 112, 115, 141, 147, 149, 154, 161, 167, 169, 179, 187, 192, 212, 238, 246, 279, 284]}, "(0, 0, ζ)": {"ζ = 0": [0, 0, 0, 67, 68, 92, 92, 108, 108, 119, 119, 120, 127, 140, 140, 152, 152, 162, 182, 202, 211, 260, 260, 278], "ζ = 1/4*": [21, 21, 41, 68, 68, 90, 90, 105, 105, 121, 121, 123, 129, 139, 139, 146, 153, 153, 192, 198, 208, 260, 260, 275], "ζ = 1/2*": [39, 39, 70, 70, 80, 86, 86, 99, 99, 110, 118, 123, 123, 138, 138, 151, 153, 153, 188, 199, 205, 260, 260, 267], "ζ = 3/4*": [52, 52, 72, 72, 79, 79, 90, 93, 94, 94, 115, 124, 124, 138, 138, 154, 154, 164, 179, 199, 209, 253, 260, 260], "ζ = 1": [57, 57, 75, 75, 75, 75, 78, 85, 91, 92, 124, 124, 133, 137, 137, 154, 154, 157, 176, 208, 211, 242, 260, 260]}}, "density_of_states": {"bin_width_cm-1": 20, "percent_of_modes": [0, 0, 2, 8, 16, 14, 12, 13, 6, 7, 7, 4, 5, 5, 0]}, "mean_frequency_cm-1": 147, "mean_frequency_by_element_cm-1": {"Ca": 202, "Mg": 172, "Mn": 120, "Se": 128}, "debye_temperature_of_the_mean_frequency_K": 282, "widest_gap_cm-1": 0, "zero_point_energy_meV_per_atom": 27.4, "vibrational_free_energy_meV_per_atom": {"50 K": 27, "100 K": 22, "200 K": 1, "298 K": -31, "600 K": -174, "1000 K": -423}, "vibrational_entropy_J_per_K_mol_atoms": {"50 K": 3.8, "100 K": 12.9, "200 K": 26.9, "298 K": 36.2, "600 K": 53.2, "1000 K": 65.8}, "isochoric_heat_capacity_J_per_K_mol_atoms": {"50 K": 8.5, "100 K": 17.3, "200 K": 22.5, "298 K": 23.8, "600 K": 24.6, "1000 K": 24.8}, "isochoric_specific_heat_at_298_K_J_per_g_K": 0.414, "mean_on_site_force_constant_N_per_m": {"Ca": 106, "Mg": 46, "Mn": 56, "Se": 87}, "rms_displacement_along_one_axis_at_298_K_Å": {"Ca": 0.093, "Mg": 0.121, "Mn": 0.123, "Se": 0.095}, "rms_displacement_along_one_axis_at_0_K_Å": {"Ca": 0.05, "Mg": 0.067, "Mn": 0.055, "Se": 0.044}, "rms_displacement_by_axis_at_298_K_Å": {"Ca": {"c": 0.099, "perpendicular to c": 0.09}, "Mg": {"c": 0.111, "perpendicular to c": 0.125}, "Mn": {"c": 0.093, "perpendicular to c": 0.136}, "Se": {"c": 0.091, "perpendicular to c": 0.097}}}, "ground_state": {"method": "r²SCAN", "program": "dft", "energy_above_hull_meV_per_atom": 56, "magnetic_order": "antiferromagnetic"}, "notes_on_the_results": {"notes": ["For the interpolation, each force constant, apart from the dipoles' part, which is summed by Ewald's method, is shared among its pair's periodic images, with weights that fall as the seventh power of their distance, and the shares are then adjusted to meet Born and Huang's conditions of rotational invariance and zero stress. That leaves the modes at the superlattice's own wavevectors as they were calculated.", "The zone's boundary is listed only where a wave doubles the cell. The softest mode there has 60% of its kinetic energy on Mn and 31% on Se, and moves the atoms mostly perpendicular to c. Mn moves furthest.", "The spectrum has no gap wider than 6 cm⁻¹.", "The forces are those of its calculated antiferromagnetic order at 0 K.", "The dispersion's lines are in the reciprocal axes of the conventional cell, and run from Γ up to the wave that doubles the primitive cell. A point with * is interpolated, which is least sure for the lowest branches, and can make a real mode imaginary, or an imaginary one real. At ζ = 0 the longitudinal modes have their shift for that direction. The moments make some equivalent directions unlike. Each line is only one of those, and its indices don't say which.", "The remaining notes are on the crystal's structure and ground state.", "Without a U, the gap in r²SCAN of a compound with moments on an open d shell can be several times too narrow."]}, "run_times": {"this_property": ["r²SCAN single point (16 atoms, 64 k-points, spin-polarised): 33 s on 4 vCPUs (Intel Xeon).", "r²SCAN single point, 38 runs (spin-polarised): from 16 s (16 atoms, 64 k-points) to 45 s (32 atoms, 32 k-points) on 16 vCPUs (AMD EPYC), summing to 19 min.", "PBEsol+U single point, 2 runs (16 atoms, spin-polarised): 15 s (36 k-points) and 45 s (128 k-points) on 4 vCPUs (Intel Xeon).", "PBEsol+U relaxation (16 atoms, 36 k-points, spin-polarised, 5 steps): 10 s on 16 vCPUs (AMD EPYC).", "PBEsol+U single point with band energies, 4 runs (16 atoms, 128 k-points, spin-polarised): from 13 s (bands at 17 k-points) to 38 s (bands at 47 k-points) on 16 vCPUs, summing to 87 s.", "PBEsol+U DFPT permittivity and Born charges with their ground state (16 atoms, 48 k-points, 96-point k-mesh for the density and further k-points of its own for the field's response, spin-polarised): 1.7 min on 16 vCPUs (AMD EPYC).", "phonopy, phonon spectrum and thermal properties from given force constants (8 atoms): 2 s on 4 vCPUs (AMD EPYC).", "phonopy, phonon spectrum and thermal properties from given force constants (8 atoms): 4 s on 1 vCPU (Intel Xeon).", "phonopy, phonon density of states from given force constants (8 atoms): 1 s on 1 vCPU (Intel Xeon).", "phonopy, phonon dispersion from given force constants (8 atoms): 1 s on 1 vCPU (Intel Xeon).", "Together these used 6.0 vCPU-hours."]}}